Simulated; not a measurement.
{"formula": "SrIr2GeSi", "space_group": "P4/nmm", "property": "orbital make-up of the electronic states", "method": {"name": "r²SCAN, with Löwdin's projections of the states", "program": "our DFT code", "known_error": "In our tests on 61 crystals, our DFT code and VASP agreed within 0.05 eV on a centre and 1 point on a share nine times in ten, but another choice of orbitals often changes a share by 10 to 60% of itself, and typically moves a centre by 0.1 eV, or by 0.3 for an early metal's d and 0.7 for a metal's p."}, "notes": ["Our DFT code projects the states on free atoms' orbitals, made orthogonal by Löwdin's method, and our own script averages over energy, so counts and shares are approximate.", "A shell's centre is the mean energy of the middle 80% of its filled states, over all its element's atoms, and its marks are the means around their 10% and 90% points. Its count includes its share of the bonds, so a formally empty shell has one too.", "Energies are from the Fermi level, and states are counted down to −12 eV, or −17 for Ge 4s, Ge 4p and Si 3p. A shell may have gaps between its marks, so its centre is a mean and needn't be a level. Weight in a distant band can pull a mark far out, and the centre too.", "Densities of states are of both spins, and are converged to about 5%, except beside narrow peaks and in dips. Those at the Fermi level are averaged over about 0.1 eV, so beside a steep edge they take in its tail.", "The rest of the states lies in shells that aren't named, such as most elements' outer s, or in no orbital, as between the atoms. Most metals' empty p shells aren't projected on, so their neighbours' counts and shares take in part of that weight.", "The empty d shell of Sr is projected on for the shares, and not for the counts.", "The d shell of Sr is wide enough to take in part of the neighbours' states, so its weight at the Fermi level can be too high.", "These states are calculated without spin–orbit coupling, which would split Ir 5d."], "structure": {"origin_choice": 2, "cell": {"a": 4.247, "c": 10.03}, "sites": [["Sr", "2c", 0.25, 0.25, 0.2503], ["Ir", "2a", 0.75, 0.25, 0], ["Ir", "2c", 0.25, 0.25, 0.6334], ["Ge", "2b", 0.75, 0.25, 0.5], ["Si", "2c", 0.25, 0.25, 0.8783]], "relaxed_in": "r²SCAN", "starting_structure": "a calculated one from the Open Quantum Materials Database"}, "values": {"filled_shells": {"Ir 5d": {"electrons_per_atom": 8.2, "centre_eV": -3.2, "lower_mark_eV": -5.6, "upper_mark_eV": -1.5}, "Ge 4s": {"electrons_per_atom": 1.5, "centre_eV": -9.23, "lower_mark_eV": -11.4, "upper_mark_eV": -3.3}, "Ge 4p": {"electrons_per_atom": 2.8, "centre_eV": -3.96, "lower_mark_eV": -7.5, "upper_mark_eV": -0.6}, "Si 3p": {"electrons_per_atom": 2.9, "centre_eV": -4.23, "lower_mark_eV": -6.1, "upper_mark_eV": -1.2}}, "states_at_the_fermi_level_per_eV_per_atom": 0.45, "mean_states_per_eV_per_atom_in_ranges_from_the_fermi_level": {"−1.5 to 0 eV": 0.39, "−0.3 to 0 eV": 0.41, "0 to 0.3 eV": 0.47, "0 to 1.5 eV": 0.48}, "shares_at_the_fermi_level_percent": {"Ir 5d": 38, "Ge 4p": 22, "Sr 4d": 17, "Si 3p": 11, "Ge 4s": 2, "the rest": 10}, "states_at_the_fermi_level_per_eV_per_atom_of_its_element": {"Sr 4d": 0.39, "Ir 5d": 0.43, "Ge 4s": 0.054, "Ge 4p": 0.49, "Si 3p": 0.25}}, "ground_state": {"method": "r²SCAN", "program": "our DFT code", "energy_above_hull_meV_per_atom": 64, "magnetic_order": "none"}, "notes_on_the_results": {"notes": ["Within 1.5 eV of the Fermi level the density of states, per eV and atom and averaged over about 0.1 eV, is highest (0.57) at +0.90 eV. Within 1.5 eV of the Fermi level it is lowest (0.35) at −0.45 eV.", "The remaining notes are on the crystal's structure and ground state.", "The crystal lies 64 meV per atom above another structure of this formula, one from OQMD in space group I4mm."]}, "run_times": {"this_property": ["Our DFT code, r²SCAN single point with density of states, 2 runs (10 atoms, 324 k-points, 1,792-point k-mesh for the density of states): 17 to 26 s each on 16 vCPUs (AMD EPYC).", "Of these, the runs added for the analysis of the shells (methods run: r²SCAN) used 4.5 vCPU-minutes.", "Of these, the runs added for the analysis of the Fermi level (methods run: r²SCAN) used 6.9 vCPU-minutes.", "A calculation may also rest on runs that weren't added for it."]}}